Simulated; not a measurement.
{"formula": "Ti3Nb2Rh", "space_group": "Cmmm", "property": "Bader charges", "method": {"name": "r²SCAN, with Bader's analysis of the density", "program": "our DFT code", "known_error": "In our tests on over 100 crystals, our DFT code's and VASP's mean charges of an element differed by 0.01 e in the median, and by about 0.3 e at most, in perchlorates, where our DFT code's match a calculation with all the electrons."}, "notes": ["Sites are numbered by element in the order of the structure's list, and are given only where an element's atoms differ by 0.05 e or more.", "A Bader charge is not an oxidation state: in a salt it's usually smaller, and in an alloy it also counts how the atoms share the space.", "Our own script averages the atoms' charges, and gives any maximum of the density on a bond between two like atoms of a non-metal or metalloid to those atoms.", "Electrons between the atoms, as in an electride, count as an atom's unless the density has a maximum there."], "values": {"mean_charges_e": {"Ti": 1.02, "Nb": -0.61, "Rh": -1.84}, "charges_of_unlike_sites_e": {"Ti1": 0.96, "Ti2": 1.05, "Nb1": -0.72, "Nb2": -0.44, "Nb3": -0.64}, "mean_basin_volumes_Å3": {"Ti": 11.3, "Nb": 21.1, "Rh": 22.1}}, "structure": {"cell": {"a": 4.422, "b": 13.387, "c": 6.625}, "sites": [["Ti", "4k", 0, 0, 0.268], ["Ti", "8n", 0, 0.33, 0.2663], ["Nb", "2b", 0.5, 0, 0], ["Nb", "2c", 0.5, 0, 0.5], ["Nb", "4i", 0, 0.1663, 0], ["Rh", "4j", 0, 0.1688, 0.5]], "relaxed_in": "r²SCAN", "starting_structure": "a calculated one from the Alexandria database"}, "ground_state": {"method": "r²SCAN", "program": "our DFT code", "energy_above_hull_meV_per_atom": 57, "magnetic_order": "none"}, "run_times": {"this_property": ["Our DFT code, r²SCAN single point with Bader charges (12 atoms, 480 k-points): 18 s on 16 vCPUs (AMD EPYC)."]}}